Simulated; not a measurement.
{"formula": "Mg4Rh3Ag", "space_group": "I4/mmm", "property": "optical response and colour of a metal", "method": {"name": "r²SCAN", "program": "dft", "known_error": "In our tests on 21 metals, its reflectance near 633 nm missed the measured one by 4 percentage points in the median, but by 19 to 28 in copper, TiN and AuAl₂, and in an earlier test by 38 in VN."}, "notes": ["The spectrum is that of independent particles, without local fields or spin–orbit coupling. The free electrons' damping isn't calculated, but taken as 0.1 eV. The transitions between bands are smeared by 0.1 eV, and their lifetimes, which would smooth peaks and dips, are left out.", "A reflectance is a flat surface's at normal incidence, and the colour is that of its mirror reflection in daylight. They and ε are means over polarisations. The film is free-standing and has that mean ε, and the sunlight is AM1.5G. The sphere is far smaller than the wavelength, and a value for a range is a mean over photon energy.", "The lowest plasmon is taken as the first energy at which ε₁ rises through zero with an ε₂ under 2, or under 5 if that zero is sharp. The strongest peak of energy loss can lie far higher. Over 8 eV ε₁ often grazes zero, so the plasmon can be many eV wide, and another zero could have counted. Its energy hasn't been tested against measurement."], "structure": {"cell": {"a": 4.423, "c": 12.547}, "sites": [["Mg", "8g", 0, 0.5, 0.1311], ["Rh", "2a", 0, 0, 0], ["Rh", "4e", 0, 0, 0.2494], ["Ag", "2b", 0, 0, 0.5]], "relaxed_in": "r²SCAN", "starting_structure": "a guess, made by putting other elements into another crystal's structure, and relaxing or resizing it with learned potentials"}, "values": {"unscreened_plasma_energy_of_free_electrons_eV": 5.37, "least_unscreened_plasma_energy_over_polarisations_eV": 4.97, "polarisation_of_plasmon_and_onset": "across c", "lowest_plasmon_eV": 13.92, "interband_onset_eV": null, "reflectance_percent": {"450 nm": 51, "550 nm": 59, "633 nm": 63, "650 nm": 64}, "permittivity_at_633_nm": {"ε1": -8.8, "ε2": 16}, "interband_ε2": {"0.5 eV": 37, "0.75 eV": 32, "1 eV": 31, "1.25 eV": 28, "1.5 eV": 23, "2 eV": 15, "3 eV": 8.7, "5 eV": 4.2}, "plasmonic_quality_−ε1/ε2_at_633_nm": 0.54, "colour_CIELAB": {"L*": 82, "a*": 1, "b*": 7, "C*": 7}, "sunlight_absorbed_by_an_opaque_piece_percent": 36, "daylight_through_a_10_nm_film_percent": 31, "width_of_hyperbolic_range_eV": 0.0, "absorption_of_a_small_sphere_in_water_um2_per_um3": {"400 to 700 nm": 23, "700 to 1350 nm": 5.2}, "mean_interband_ε2_from_800_to_2500_nm": 30}, "ground_state": {"method": "r²SCAN", "program": "dft", "energy_above_hull_meV_per_atom": 0, "magnetic_order": "none"}, "notes_on_the_results": {"notes": ["The free electrons' plasma energy is 5.37 eV (5.6 across c and 5.0 along c). The plasmon is given for light polarised across c, where the crystal conducts best. That polarisation's ε₁ first rises through zero at 6.44 eV, but with an ε₂ of 2.3 that is too damped to count as a plasmon. With such a loss a zero counts only if its width is under a fifth of its energy, and this one's width is 2.11 eV. The lowest zero that is sharp, or has little loss, is the plasmon at 13.92 eV. By axis, the lowest plasmons are: none under 8 eV (a zero at 6.44 eV is too damped) across c and 6.58 eV (a zero at 3.98 eV is too damped) along c.", "Up to 8 eV, the mean ε₂ of the transitions between bands has local peaks of 37 at 0.6 eV and 8.5 at 4.2 eV. For light polarised across c, the ε₂ of the transitions between bands is already over 1 at 0.3 eV, the lowest energy that is looked at, so no onset is given. A clear window, in which it stays under 1 just above the plasmon, is looked for only where the plasmon lies under 5 eV.", "At 633 nm, depending on the polarisation, it reflects 64% across c and 62% along c, a contrast of 2 points.", "The absorption of a small sphere of it in water has no strong, clear peak between 0.5 and 5 eV, but rises to 122 μm² per μm³ by 5 eV. The sphere's plasmon needs ε₁ near −3.5 and a small ε₂.", "From 6.44 eV to 6.57 eV, ε₁ is negative for one polarisation and positive for another, and that is the widest of several such stretches. But to count as hyperbolic it has to be larger in size than ε₂ in both, and no such range is 0.05 eV wide. Within that stretch it comes nearest at 6.51 eV, where ε is 0.16 + 2.3i across c and −0.14 + 2.0i along c."]}, "run_times": {"this_property": ["r²SCAN single point with independent-particle optics (8 atoms, 512 k-points, 110 bands, k·p interpolation between the k-points): 65 s on 4 vCPUs (AMD EPYC)."]}}